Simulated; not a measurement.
{"series": "Core levels of the products of the adsorption of O2 on the H-ended close-packed faces of group IV", "what_changes": "the crystal", "about": "These values are gathered from the members' own records, and the series may have further members that aren't given here. A pair of members is compared in the methods that have both. The methods disagree on it if two put it in opposite orders, each by more than any stated margin, and it's otherwise too close to tell if one is within that margin. Signs are counted likewise. A percentage is null where the mean size is within the margin. Agreement between methods doesn't show that they're right.", "quantities": [{"quantity": "O 1s binding energy from the clean face's vacuum level, in eV", "methods_and_checks": ["Plane-wave PAW DFT in VASP 6.6.1, as the difference of total energies with and without a core hole, corrected on a surface for the hole's periodic images. Each functional takes the same structure, which r²SCAN+rVV10 in our DFT code relaxed, mostly from a learned potential's proposal. Each element's binding energies are tied to one measured line, so the functionals' agreement on their size shows little, and it's their changes between members that test them. The runs have a frozen core, and on our test molecules r²SCAN's 2p shifts of Al, Si, P and S were on average 6 to 7% larger than all-electron PySCF's, by up to 0.6 eV, and some metals' were off by as large a share or more. A small shift whose initial- and final-state parts nearly cancel can be off by a larger one. A member with unlike atoms of an element gives the sort that its note names. Unless the quantity names an element, that atom can be of another element from one member to the next, as the one that binds comes first. Outside metals each face has its own zero, its vacuum level, so a change of binding energy between faces includes that of their potentials, and spectra wouldn't show it as it stands. Members can differ in their site and coverage, and their own records have the known errors."], "members": [{"member": "4H-SiC(000-1), with one H on each top C atom", "note": "1s of O in HO2, bonded to O, and to C of the surface; its own record has a doubt. Its energy was slow to settle, probably as electrons drifted into a level that the hole pulls down, so every functional's value may include some or all of that transfer.", "r²SCAN": 536.5, "HSE06": 536.82, "PBEsol": 536.62}, {"member": "4H-SiC(0001), with one H on each top Si atom", "note": "1s of O in OH, bonded to H, and to Si of the surface; the mean of 1 at 537.01 and 1 at 537.65 in r²SCAN", "r²SCAN": 537.33, "HSE06": 537.23, "PBEsol": 537.28}], "agreement": {"margin": 0.1, "all methods": {"on_each_member's_sign": {"agree": 2, "disagree": 0}, "on_each_pair's_order": {"agree": 1, "disagree": 0}}, "HSE06 against r²SCAN": {"on_each_member's_sign": {"agree": 2, "disagree": 0}, "on_each_pair's_order": {"agree": 1, "disagree": 0}, "mean_difference": 0.11, "mean_absolute_difference_as_percent_of_the_mean_size": 0.0, "mean_absolute_difference_in_changes_between_members_as_percent_of_their_mean_size": 50.6}, "PBEsol against r²SCAN": {"on_each_member's_sign": {"agree": 2, "disagree": 0}, "on_each_pair's_order": {"agree": 1, "disagree": 0}, "mean_difference": 0.035, "mean_absolute_difference_as_percent_of_the_mean_size": 0.0, "mean_absolute_difference_in_changes_between_members_as_percent_of_their_mean_size": 20.5}}}, {"quantity": "shift from the substrate's own line, of a surface atom that the species has changed, in eV", "methods_and_checks": ["Plane-wave PAW DFT in VASP 6.6.1, as the difference of total energies with and without a core hole, corrected on a surface for the hole's periodic images. Each functional takes the same structure, which r²SCAN+rVV10 in our DFT code relaxed, mostly from a learned potential's proposal. Each element's binding energies are tied to one measured line, so the functionals' agreement on their size shows little, and it's their changes between members that test them. The runs have a frozen core, and on our test molecules r²SCAN's 2p shifts of Al, Si, P and S were on average 6 to 7% larger than all-electron PySCF's, by up to 0.6 eV, and some metals' were off by as large a share or more. A small shift whose initial- and final-state parts nearly cancel can be off by a larger one. A member with unlike atoms of an element gives the sort that its note names. Unless the quantity names an element, that atom can be of another element from one member to the next, as the one that binds comes first. Outside metals each face has its own zero, its vacuum level, so a change of binding energy between faces includes that of their potentials, and spectra wouldn't show it as it stands. Members can differ in their site and coverage, and their own records have the known errors."], "members": [{"member": "4H-SiC(000-1), with one H on each top C atom", "note": "1s of surface C bonded to 3 Si, and to O of the species", "r²SCAN": 1.84, "HSE06": 1.86, "PBEsol": 1.79}, {"member": "4H-SiC(0001), with one H on each top Si atom", "note": "2p3/2 of surface Si bonded to 3 C, and to O of the species", "r²SCAN": 0.31, "HSE06": 0.3, "PBEsol": 0.27}], "agreement": {"margin": 0.1, "all methods": {"on_each_member's_sign": {"agree": 2, "disagree": 0}, "on_each_pair's_order": {"agree": 1, "disagree": 0}}, "HSE06 against r²SCAN": {"on_each_member's_sign": {"agree": 2, "disagree": 0}, "on_each_pair's_order": {"agree": 1, "disagree": 0}, "mean_difference": 0.005, "mean_absolute_difference_as_percent_of_the_mean_size": 1.4, "mean_absolute_difference_in_changes_between_members_as_percent_of_their_mean_size": 2.0}, "PBEsol against r²SCAN": {"on_each_member's_sign": {"agree": 2, "disagree": 0}, "on_each_pair's_order": {"agree": 1, "disagree": 0}, "mean_difference": -0.045, "mean_absolute_difference_as_percent_of_the_mean_size": 4.2, "mean_absolute_difference_in_changes_between_members_as_percent_of_their_mean_size": 0.7}}}]}